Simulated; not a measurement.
{"formula": "Zn3In2Te6", "space_group": "R3", "property": "band gap under pressure", "method": {"name": "r²SCAN+rVV10, from cells of slightly less and more volume with the shape and atoms relaxed, at 0 K", "program": "dft", "known_error": "In our tests of r²SCAN on nine mostly stiff crystals without moments, the gap's dE/d ln V was on average 1.0 eV from the measured one and its dE/dP 7 meV per GPa, though a soft crystal's error per GPa can be many times that."}, "notes": ["The slopes leave out spin–orbit coupling, which can change them.", "The remaining notes are on the crystal's structure and ground state.", "The gap in r²SCAN+rVV10 is typically 20 to 30% too narrow, by our tests.", "With spin–orbit coupling a gap in r²SCAN+rVV10 is usually too narrow, so it needn't be nearer the real one than the gap without."], "caution": "Some of these results are doubtful; see the notes after them.", "structure": {"cell": {"a": 7.488, "c": 21.419}, "sites": [["Zn", "9b", 0.0026, 0.3141, 0], ["In", "3a", 0, 0, 0.1635], ["In", "3a", 0, 0, 0.4965], ["Te", "3a", 0, 0, 0.2959], ["Te", "3a", 0, 0, 0.6279], ["Te", "3a", 0, 0, 0.949], ["Te", "9b", 0.0006, 0.296, 0.7892]], "relaxed_in": "r²SCAN+rVV10", "starting_structure": "a calculated one, made by putting other elements into a structure from the Materials Project or the Crystallography Open Database and relaxing it with the learned potential PET-OMat"}, "values": {"gap_slope_with_pressure_meV_per_GPa": null, "gap_slope_with_log_volume_eV": null, "least_direct_gap_slope_with_log_volume_eV": null, "hydrostatic_bulk_modulus_GPa": 37.2}, "ground_state": {"method": "r²SCAN+rVV10", "program": "dft", "energy_above_hull_meV_per_atom": 19, "band_gap_eV": 1.21, "band_gap_with_spin_orbit_eV": 0.94, "magnetic_order": "none"}, "notes_on_the_results": {"notes": ["With 2% less and more volume (steps of 0.02 in ln V), and the shape and atoms relaxed, the pressure changes by +0.78 and −0.71 GPa, which is a bulk modulus of 37.2 GPa. Each 1% of volume changes a by 0.34% and c by 0.32%.", "The r²SCAN+rVV10 gap changes by −5 meV when squeezed and by −18 meV when stretched. Those make no single slope. The squeezed side alone gives a dE/d ln V of 0.24 eV and the stretched side −0.92, and neither counts as a result.", "The least direct gap changes by −5 meV when squeezed and by −18 meV when stretched. Those make no single slope. The squeezed side alone gives a dE/d ln V of 0.24 eV and the stretched side −0.92, and neither counts as a result."]}, "run_times": {"this_property": ["r²SCAN+rVV10 relaxation in a fixed cell, 5 runs (11 atoms, 5×5×5 k-mesh): from 12 s (1 step) to 29 s (5 steps) on 16 vCPUs (AMD EPYC), summing to 1.7 min.", "r²SCAN+rVV10 single point with band energies, 3 runs (11 atoms, 3×3×3 k-mesh, bands at 14 k-points): 11 to 12 s each on 4 vCPUs (AMD EPYC), summing to 35 s.", "Together these used 29 vCPU-minutes."]}}